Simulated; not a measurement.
{"film": "amorphous InGaZnO₄ of low density (4.75 g/cm³)", "defect": "an oxygen vacancy", "method": "Plane-wave PAW DFT in VASP 6.6.1, with the potentials In_d, Ga_d_GW, Zn, O and H, at 450 eV, in a periodic amorphous cell of about 72 metal atoms, made self-consistent at the one k-point (¼, ¼, ¼). Each run begins with a rough one in PBEsol, which in a charged cell gives a BRMIX warning, as it starts from neutral atoms. Every run is a single point at a structure that r²SCAN relaxed in our DFT code, in a cell that a learned potential had quenched. A defect's structure is a minimum from a search about one site. It needn't be the lowest there, nor its charge the stable one. The cell has one defect for about 100 O, and a uniform background cancels any charge. Its O are matched to the perfect film's by the least movement, which also names any vacant site, and a distance from the defect is from the nearest of that site and its H. The O K edge is the absorption of X-rays by one O's 1s electron, in the dipole approximation, as the mean of three polarisations. The cell is made self-consistent, without spin, with a whole 1s electron or half of one taken from that O and from the cell, in the meta-GGA r²SCAN or LAK. With that density held, the empty levels are found at four special k-points. A line's energy is its level, plus the cost in total energy of the whole hole in the same functional, plus one constant for each method, which puts crystalline ZnO's highest peak at 537.6 eV, the median of seven published spectra, which span 1.1 eV. Lines are Gaussians, 1 eV wide at half height, and there are no vibrations or excitations of a second electron. Everything is for 528 to 548 eV. The edge is where the cross-section first reaches 0.25 Mb, the mean energy is weighted by it, and a peak is a maximum that stands out by 3% of the highest. An initial-state shift is the depth of r²SCAN's 1s level with no hole, less the mean in the perfect cell. For that, the levels of the half of the atoms that lie furthest from the defect are aligned with the perfect cell's. The O is the hydroxyl's, or at a vacancy the one within 4 Å whose level the vacancy changes most, up or down. It's compared with the O at the same site of the perfect film. A film's spectrum would be the mean over all its O. In, Ga and Zn count as bonded to O within 2.65, 2.35 and 2.5 Å, and to H within 2.45, 2.2 and 2.25, and H to O within 1.3.", "film's_making": "The film is modelled by 8 cubic, periodic and stoichiometric cells of 168 atoms, with no surface and no hydrogen of their own. A learned potential cooled each from a melt, at 10 K/ps from 1,900 to 700 K, in a swollen box that it then released, which left it less dense, with wider voids. r²SCAN relaxed the cells to zero pressure, though a cube keeps a shear stress of about 1 GPa, and aged them: it put a vacancy (neutral, and +2) or a proton at each O, or a hydride beside each metal atom, relaxed, undid that and relaxed again, and kept any form that was over 0.04 eV lower with no O–O or metal–metal bond. A wider search can still find lower ones. A sputtered or ALD film isn't made so, and its structure may differ.", "known_errors": "At three sites in r²SCAN with a whole hole, a 3×3×3 mesh in place of the four k-points changed the cross-section by 1% on average, and moved the edge and peaks by at most 0.1 eV, though a faint peak can come or go. No larger cell was tried, and no second code has repeated a spectrum.", "lab_check": "Six measured peaks of crystalline β-Ga₂O₃, In₂O₃ and Mg(OH)₂ were compared with our nearest ones. On the scale that we had fixed beforehand, from the highest peaks of ZnO and MgO, r²SCAN's with a whole hole were 1.0 eV off on average, or 30% of the peaks' spacing, which misses our bar of 15%. That matched different peaks of MgO, so after seeing the spectra we set the scale here on ZnO alone. On it the miss is 0.5 eV (15%) with a whole hole in either functional, which is no fresh test. Half a hole does as well on the oxides, but gives no separate first peak in the hydroxide. The heights weren't checked, and we found no measured spectrum of a film like these or of a defect.", "series": "O K edges: oxygen vacancies in amorphous InGaZnO₄ of low density (4.75 g/cm³)", "cell": {"name": "cell 7, site 148", "atoms_with_no_defect": "In24 Ga24 Zn24 O96", "side_Å": 13.74, "film's_density_g/cm³": 4.75}, "charge": "0", "metals_about_the_vacant_site_in_the_perfect_film": "InGaZn", "atoms_within_4_Å_of_the_defect_or_described_below,_by_their_numbers_in_this_cell,_xyz_in_Å": "the vacant site: 0.00 0.00 0.00; In 17: 0.99 0.41 -1.29; Ga 44: -1.59 -0.53 -0.23; Zn 52: 1.76 -0.48 1.57; O 78: 0.49 -1.84 2.12; O 162: -1.64 -2.37 0.39; O 164: 2.41 1.70 -0.27; Ga 24: 0.11 -2.96 0.65; O 125: -2.41 -0.27 -1.91; O 91: 1.09 -2.80 -0.86; O 123: -3.19 0.05 0.56; O 102: 1.72 1.07 2.64; O 136: -0.09 -0.85 -3.24; O 117: 2.64 -0.83 -2.07; O 153: 0.96 1.59 -3.04; O 151: 3.27 -1.25 0.84; Zn 48: -1.27 -1.63 3.10; O 86: -0.93 0.15 3.72; In 23: 1.30 -2.32 -2.92", "O": "atom 102", "is": "the most changed O within 4 Å", "neighbours_(and_how_many_O_each_metal_has)": "Ga at 1.82 Å (4 O), Zn at 1.86 Å (3 O), Zn at 1.88 Å (3 O)", "from_the_defect_Å": 3.32, "in_the_perfect_film": "Ga at 1.81 Å (4 O), Zn at 1.84 Å (3 O), Zn at 1.91 Å (4 O)", "moved_from_there_Å": 0.06, "initial-state_shift_in_r²SCAN_eV": 0.1, "of_which_the_change_from_the_perfect_film_eV": 0.28, "absorption_in_the_perfect_film": {"cross-section_in_Mb_at_every_0.5_eV_from_528_eV": {"r²SCAN, whole hole": "0.00 0.00 0.00 0.00 0.00 0.00 0.01 0.06 0.13 0.22 0.40 0.65 0.81 0.88 1.06 1.16 1.09 1.10 1.06 0.91 0.73 0.64 0.59 0.53 0.51 0.46 0.42 0.40 0.38 0.39 0.42 0.38 0.37 0.37 0.35 0.31 0.29 0.31 0.35 0.37 0.39", "r²SCAN, half a hole": "0.00 0.00 0.00 0.00 0.00 0.01 0.04 0.08 0.12 0.20 0.32 0.46 0.58 0.70 0.86 0.97 1.09 1.24 1.31 1.26 1.10 0.99 0.84 0.71 0.64 0.60 0.56 0.51 0.50 0.54 0.53 0.50 0.50 0.47 0.39 0.34 0.32 0.35 0.39 0.41 0.42", "LAK, whole hole": "0.00 0.00 0.00 0.00 0.00 0.00 0.02 0.08 0.15 0.25 0.46 0.70 0.81 0.88 1.07 1.14 1.08 1.05 0.97 0.86 0.71 0.61 0.54 0.50 0.48 0.42 0.39 0.39 0.37 0.39 0.39 0.36 0.36 0.37 0.34 0.30 0.29 0.30 0.34 0.36 0.37"}, "peaks_in_eV_(and_Mb)": {"r²SCAN, whole hole": "535.4 (1.16), 542.9 (0.42)", "r²SCAN, half a hole": "537.1 (1.31), 542.7 (0.54)", "LAK, whole hole": "535.4 (1.15)"}, "edge_eV": {"r²SCAN, whole hole": 532.6, "r²SCAN, half a hole": 532.73, "LAK, whole hole": 532.5}, "mean_energy_eV": {"r²SCAN, whole hole": 538.65, "r²SCAN, half a hole": 539.11, "LAK, whole hole": 538.55}}, "absorption_with_the_defect": {"cross-section_in_Mb_at_every_0.5_eV_from_528_eV": {"r²SCAN, whole hole": "0.00 0.00 0.00 0.00 0.00 0.00 0.01 0.04 0.11 0.23 0.41 0.77 1.04 1.04 1.04 1.03 0.89 0.86 0.92 0.83 0.70 0.68 0.65 0.56 0.50 0.46 0.43 0.41 0.40 0.39 0.42 0.42 0.38 0.40 0.41 0.38 0.36 0.35 0.37 0.39 0.40", "r²SCAN, half a hole": "0.00 0.00 0.00 0.00 0.00 0.01 0.03 0.07 0.12 0.19 0.35 0.59 0.77 0.88 0.95 0.96 0.94 1.03 1.14 1.09 1.02 0.97 0.88 0.74 0.64 0.58 0.55 0.53 0.50 0.52 0.55 0.50 0.49 0.50 0.46 0.41 0.39 0.40 0.43 0.44 0.45", "LAK, whole hole": "0.00 0.00 0.00 0.00 0.00 0.00 0.02 0.06 0.13 0.26 0.49 0.85 1.04 1.00 0.99 0.98 0.86 0.85 0.85 0.75 0.69 0.68 0.63 0.54 0.49 0.43 0.40 0.39 0.38 0.38 0.41 0.40 0.37 0.39 0.39 0.36 0.35 0.35 0.36 0.38 0.38"}, "peaks_in_eV_(and_Mb)": {"r²SCAN, whole hole": "534.2 (1.06), 537.0 (0.92), 543.2 (0.43)", "r²SCAN, half a hole": "537.0 (1.14), 542.9 (0.55)", "LAK, whole hole": "534.0 (1.04), 543.1 (0.41)"}, "edge_eV": {"r²SCAN, whole hole": 532.58, "r²SCAN, half a hole": 532.73, "LAK, whole hole": 532.47}, "mean_energy_eV": {"r²SCAN, whole hole": 538.78, "r²SCAN, half a hole": 539.18, "LAK, whole hole": 538.69}}, "change_from_the_perfect_film_eV": {"edge": {"r²SCAN, whole hole": -0.02, "r²SCAN, half a hole": 0.01, "LAK, whole hole": -0.02}, "mean energy": {"r²SCAN, whole hole": 0.13, "r²SCAN, half a hole": 0.07, "LAK, whole hole": 0.13}}, "run_times": ["r²SCAN ground state, with core levels and field gradients, in VASP, 2 runs (167 to 168 atoms): 815 to 931 s each on 16 vCPUs (AMD EPYC).", "r²SCAN single point with a core hole, and its absorption at that density, in VASP, 2 runs (167 to 168 atoms): 2,371 to 3,553 s each on 16 vCPUs (AMD EPYC).", "r²SCAN single point with half a core hole, and its absorption at that density, in VASP, 2 runs (167 to 168 atoms): 2,308 to 2,749 s each on 16 vCPUs (AMD EPYC, Intel Xeon).", "LAK single point with a core hole, and its absorption at that density, in VASP, 2 runs (167 to 168 atoms): 3,305 to 3,676 s each on 16 vCPUs (AMD EPYC, Intel Xeon).", "LAK ground state, with core levels and field gradients, in VASP, 2 runs (167 to 168 atoms): 1,140 to 1,372 s each on 16 vCPUs (AMD EPYC)."]}